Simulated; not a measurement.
{"formula": "CdSb", "space_group": "Pbca", "property": "relaxed structure and ground state", "method": {"name": "r²SCAN0", "program": "dft", "in_general": "The crystal is relaxed with density functional theory in a plane-wave PAW code, using r²SCAN0, a hybrid of r²SCAN with a quarter of exact exchange, with spin. DFT starts from a learned potential's guess (PET-MAD or PET-OMat) where that lies near the starting structure, and from the starting structure too where the guess goes far. A few collinear magnetic orders are tried wherever a moment survives, and the relaxation keeps the starting symmetry unless such an order lowers it. All this is at 0 K, for perfectly ordered crystals, without zero-point energy, spin–orbit coupling, a Hubbard U or long-range dispersion forces. Here r²SCAN relaxes each crystal first and searches its magnetic orders. r²SCAN0 then relaxes it again on a coarser k-mesh, and its energy is corrected to the usual mesh by the change that r²SCAN shows between the two. In HSE06, where we tested it, that leaves an error of about 2 meV per atom in an insulator, and up to 20 in a metal. Where both functionals give a crystal no moments and a gap of over 0.15 eV, and r²SCAN shows that the coarser mesh displaces its structure, that is corrected in the same way.", "caveats": ["Here k is in the reciprocal axes of the conventional cell. r²SCAN0 is meant for wide gaps. In our tests, those that it put under 5 eV were 0.8 eV too wide on average."]}, "values": {"volume_Å3_per_atom": 28.93, "density_g_per_cm3": 6.72, "formation_energy_eV_per_atom": -0.172, "band_gap_eV": 1.29, "least_direct_gap_eV": 1.54, "magnetic_order": "none"}, "structure": {"cell": {"a": 6.487, "b": 8.294, "c": 8.604}, "sites": [["Cd", "8c", 0.0446, 0.1205, 0.1336], ["Sb", "8c", 0.1386, 0.573, 0.8975]], "relaxed_in": "r²SCAN0", "starting_structure": "a measured one from the Crystallography Open Database", "before_relaxation": {"space_group": "Pbca", "cell": {"a": 6.471, "b": 8.253, "c": 8.526}, "sites": [["Cd", "8c", 0.044, 0.119, 0.128], ["Sb", "8c", 0.136, 0.572, 0.892]]}}, "measured": ["Measured at an unlisted temperature: a = 6.471 Å, b = 8.253 Å and c = 8.526 Å (Wyckoff, Crystal Structures, volume 1, 1963; COD 9008881). The relaxed volume is 1.7% larger. In the measured cell, the relaxed fractional coordinates put every atom within 0.05 Å of its measured place. One Cd atom's nearest Cd in the measured crystal lies at 2.99 Å, and in the relaxed one those two lie 3.10 Å apart. Either the calculation or the measurement may be at fault, since published coordinates are often much less sure than the cell."], "notes_on_the_results": {"notes": ["Relaxed CdSb: space group Pbca, 16 atoms in the primitive cell, 28.93 Å³ per atom, 6.72 g/cm³", "Neighbours: Cd has 4 Sb at 2.82 to 3.10 Å and 1 Cd at 3.10 Å. Sb has 1 Sb at 2.79 Å and 4 Cd at 2.82 to 3.10 Å.", "Formation energy: −0.172 eV per atom, from hcp Cd (space group P6_3/mmc) and rhombohedral Sb (space group R-3m).", "Magnetism: no moments.", "r²SCAN had relaxed the crystal to 29.41 Å³ per atom.", "Band gap (r²SCAN0): 1.29 eV, indirect, from a point near k = (0.43, 0, 0) to a point near k = (0.28, 0.22, 0.13). At their nearest, the two edges' k-points lie 0.25 Å⁻¹ apart. The least direct gap is 1.54 eV, at a point near k = (0.47, 0, 0). On this structure r²SCAN's gap is 0.37 eV, and its least direct gap is 0.59 eV. Here k is in the reciprocal axes of the conventional cell. r²SCAN0 is meant for wide gaps. In our tests, those that it put under 5 eV were 0.8 eV too wide on average."]}, "run_times": {"this_calculation": ["r²SCAN single point, 6 runs (16 atoms): from 14 s (16 k-points) to 81 s (96 k-points) on 4 vCPUs, summing to 5.2 min.", "r²SCAN single point (16 atoms, 128 k-points): 14 s on 16 vCPUs (Intel Xeon).", "r²SCAN relaxation, 2 runs (16 atoms, 5 steps): 97 s (54 k-points) and 3.4 min (128 k-points) on 16 vCPUs (Intel Xeon).", "r²SCAN relaxation (16 atoms, 16 k-points, 4 steps): 51 s on 4 vCPUs (Intel Xeon).", "r²SCAN0 relaxation (16 atoms, 16 k-points, 5 steps): 19 min on 16 vCPUs (Intel Xeon).", "r²SCAN0 single point (16 atoms, 16 k-points): 2.0 min on 16 vCPUs (Intel Xeon).", "r²SCAN0 single point (16 atoms, 54 k-points): 85 s on 32 vCPUs (AMD EPYC).", "r²SCAN single point with band energies, 3 runs (16 atoms, 54 k-points): from 10 s (bands at 35 k-points) to 22 s (bands at 85 k-points) on 16 vCPUs, summing to 49 s.", "r²SCAN single point with band energies (16 atoms, 54 k-points, bands at 7 k-points): 27 s on 4 vCPUs (Intel Xeon).", "r²SCAN0 single point with band energies (16 atoms, 54 k-points, bands at 6 k-points): 2.6 min on 32 vCPUs (AMD EPYC).", "Together these used 9.7 vCPU-hours."]}}